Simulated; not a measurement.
{"material": "PdCoO₂ on Ge(110)", "family": "metallic compounds on silicon and germanium", "design": {"semiconductor": "Ge", "face": "(110)", "contact": "PdCoO2"}, "name": "PdCoO₂ on Ge(110)", "semiconductor": "Ge", "semiconductor_face": "(110)", "contact": "PdCoO2", "contact_structure": "delafossite", "contact_space_group": "R-3m", "spin": "none, so any magnetic order is left out", "terminating_element": null, "segregated_element": null, "method": "Periodic cells of alternating semiconductor and contact, each with two interfaces and its own orientation of the contact, which takes the strain. The learned potential PET-MAD chose each cell's endings and arrangement. Our DFT code then relaxed all but the semiconductor's middle in r²SCAN (PAW, 480 eV). A barrier joins r²SCAN's Fermi level to the bulk's HSE06 band edges through the electrostatic potential in that middle, with spin–orbit coupling in the valence edge. It and the interface energy are means of the cell's two interfaces. The interface energy is against the bulk semiconductor and the strained contact, whose strain energy is the learned potential's, at the chemical potentials given, which are in the middle of any range that is left free, and against the pure element for any added atoms. That with no reservoir has each cell at the potentials that favour it least, of those that the two crystals allow. A relaxation has settled once its forces are under 0.12 eV/Å and the next step promises under 0.03 eV, or once they are under 0.35 eV/Å and two steps have gained under 0.03 eV.", "check_against_measurements": {"summary": "This method failed its comparison with measurements on such contacts. Against published barriers of 12 compound contacts on Si and Ge, half of them sputtered nitrides and most with one reading, it was 0.30 eV off (root mean square). The difference between two contacts was 0.36 eV off, which is worse than the 0.26 eV of predicting none, and had the right sign in only 7 of 18 pairs that differ by 0.2 eV or more. Three of the nitrides, including the worst miss, had an amorphous layer at the interface, which the calculation lacks, but it fails without them too. SiGe and interface energies are unchecked. So these values are this method's, and aren't known to be a real contact's.", "properties": {}}, "known_limit": "In the comparison with measurements, six of the seven contacts on Ge whose electron barriers were calculated under 0.35 eV measure 0.49 to 0.60 eV. So a low calculated electron barrier on Ge, or a high one for holes, is probably not a real contact's.", "notes": ["every interface is clean and at 0 K; the search lets the outer 3 to 4 Å of each crystal mix, which for a reactive metal can take up most or all of the contact, as that may be only 11 Å thick", "the search is short and can miss the lowest arrangement, and the barriers have no image lowering or band bending", "the k-mesh is shifted to leave out the zone's centre, so states at a band's very edge aren't sampled; a negative barrier means that the Fermi level lies in the band, and its size is rough", "VASP supplied the band edges' small steps from the k-mesh to the true extrema, and the spin–orbit shift"], "caution": "Some of these results are doubtful; see the notes after them.", "electron_barrier_eV": 0.25, "hole_barrier_eV": 0.4, "hse06_band_gap_eV": 0.65, "interface_energy_J_per_m2": -1.53, "interface_energy_with_no_reservoir_J_per_m2": 0.66, "values_are": "means over the cells", "cells_without_a_result": 0, "barrier_standard_error_eV": 0.29, "barrier_standard_error_is": "from these cells' scatter", "chemical_potentials_against_the_elements_eV": {"Ge": 0.0, "Pd": -1.44, "Co": -1.44, "O": -0.72}, "cells": [{"contact_face": "(0001)", "contact_strains_percent": [2.5, 0.4], "area_angstrom2": 113.9, "formula": "Co48Ge124O100Pd32", "electron_barrier_eV": 0.54, "hole_barrier_eV": 0.11, "interface_energy_J_per_m2": -1.32, "depth_of_the_deepest_atom_whose_bonding_differs_from_the_bulks_angstrom": 3.9, "k_mesh": [6, 2, 1], "largest_force_eV_per_angstrom": 0.05, "relaxation_settled": true, "thickest_mixed_layer_angstrom": 1.9, "contact_atoms": 180, "contact_atoms_over_3.6_angstrom_from_the_semiconductors": 110, "structure_from_the_learned_potential": {"lattice_angstrom": [[0.0, 5.676, 0.0], [-20.067, 0.0, 0.0], [-4.805, -1.573, 40.463]], "species": ["O", "O", "O", "O", "O", "O", "O", "O", "O", "O", "O", "O", "O", "O", "O", "O", "Co", "Co", "Co", "Co", "Co", "Co", "Co", "Co", "Co", "Co", "Co", "Co", "Co", "Co", "Co", "Co", "O", "O", "O", "O", "O", "O", "O", "O", "O", "O", "O", "O", "O", "O", "O", "O", "Ge", "Ge", "Ge", "Ge", "Ge", "Ge", "Ge", "Ge", "O", "O", "Ge", "Ge", "Ge", "Ge", "Ge", "Ge", "Ge", "Ge", "Ge", "Ge", "Ge", "Ge", "Ge", "Ge", "Ge", "Ge", "Ge", "Ge", "Ge", "Ge", "Ge", "Ge", "Ge", "Ge", "Ge", "Ge", "Ge", "Ge", "Ge", "Ge", "Ge", "Ge", "Ge", "Ge", "Ge", "Ge", "Ge", "Ge", "Ge", "Ge", "Ge", "Ge", "Ge", "Ge", "Ge", "Ge", "Ge", "Ge", "Ge", "Ge", "Ge", "Ge", "Ge", "Ge", "Ge", "Ge", "Ge", "Ge", "Ge", "Ge", "Ge", "Ge", "Ge", "Ge", "Ge", "Ge", "Ge", "Ge", "Ge", "Ge", "Ge", "Ge", "Ge", "Ge", "Ge", "Ge", "Ge", "Ge", "Ge", "Ge", "Ge", "Ge", "Ge", "Ge", "Ge", "Ge", "Ge", "Ge", "Ge", "Ge", "Ge", "Ge", "Ge", "Ge", "Ge", "Ge", "Ge", "Ge", "Ge", "Ge", "Ge", "Ge", "Ge", "Ge", "Ge", "O", "Ge", "Ge", "Ge", "O", "Ge", "Ge", "Ge", "Ge", "Ge", "Ge", "Ge", "Ge", "O", "O", "O", "O", "O", "O", "O", "O", "O", "O", "O", "O", "O", "O", "O", "O", "Co", "Co", "Co", "Co", "Co", "Co", "Co", "Co", "Co", "Co", "Co", "Co", "Co", "Co", "Co", "Co", "O", "O", "O", "O", "O", "O", "O", "O", "O", "O", "O", "O", "O", "O", "O", "O", "Pd", "Pd", "Pd", "Pd", "Pd", "Pd", "Pd", "Pd", "Pd", "Pd", "Pd", "Pd", "Pd", "Pd", "Pd", "Pd", "O", "O", "O", "O", "O", "O", "O", "O", "O", "O", "O", "O", "O", "O", "O", "O", "Co", "Co", "Co", "Co", "Co", "Co", "Co", "Co", "Co", "Co", "Co", "Co", "Co", "Co", "Co", "Co", "O", "O", "O", "O", "O", "O", "O", "O", "O", "O", "O", "O", "O", "O", "O", "O", "Pd", "Pd", "Pd", "Pd", "Pd", "Pd", "Pd", "Pd", "Pd", "Pd", "Pd", "Pd", "Pd", "Pd", "Pd", "Pd"], "cartesian_positions_angstrom": [[-19.075, 4.302, -15.567], [-16.562, 2.885, -15.606], [-19.052, 1.462, -15.55], [-14.056, 1.473, -15.584], [-14.064, 4.317, -15.583], [-9.042, 4.253, -15.464], [-16.565, 0.058, -15.588], [-1.517, 2.872, -15.463], [-1.526, 0.039, -15.46], [-6.524, 0.006, -15.402], [-9.047, 1.411, -15.443], [-11.568, 2.858, -15.499], [-11.566, 0.005, -15.497], [-4.008, 4.261, -15.385], [-6.51, 2.835, -15.386], [-4.02, 1.443, -15.377], [-14.917, 2.9, -14.722], [-17.428, 4.331, -14.678], [-19.916, 2.857, -14.62], [-7.404, 4.24, -14.52], [-19.873, 0.071, -14.59], [-17.402, 1.441, -14.641], [-2.353, 4.314, -14.514], [-9.929, 0.018, -14.546], [-14.871, 0.068, -14.645], [-9.895, 2.81, -14.541], [-12.449, 4.298, -14.582], [-12.396, 1.421, -14.579], [-4.842, 0.036, -14.457], [-7.353, 1.44, -14.46], [-2.315, 1.429, -14.481], [-4.864, 2.82, -14.432], [-18.215, 0.04, -13.694], [-0.626, 1.468, -13.628], [-18.237, 2.85, -13.677], [-8.255, 2.868, -13.563], [-5.704, 1.406, -13.542], [-0.603, 4.332, -13.609], [-10.764, 1.413, -13.608], [-3.158, 0.024, -13.547], [-15.786, 4.352, -13.685], [-13.284, 0.047, -13.646], [-8.288, -0.025, -13.532], [-10.812, 4.228, -13.564], [-15.617, 1.491, -13.593], [-5.716, 4.269, -13.457], [-3.121, 2.877, -13.451], [-13.327, 2.814, -13.573], [-14.451, 2.176, -12.228], [-18.249, 3.055, -11.843], [-8.407, 5.029, -11.809], [-0.445, 4.039, -11.787], [-16.007, 4.056, -11.849], [-10.696, 4.015, -11.735], [-5.943, 4.378, -11.628], [-2.796, 3.278, -11.632], [-6.092, 2.681, -11.161], [-8.853, 0.996, -10.932], [-10.52, 1.817, -10.501], [-4.119, 5.447, -10.204], [-2.225, 1.379, -10.182], [-11.969, 5.496, -10.18], [-0.147, 0.072, -10.1], [-18.13, 1.335, -10.117], [-13.985, 1.179, -10.052], [-16.08, 5.641, -10.015], [-5.822, 1.593, -9.758], [-8.074, 0.84, -9.168], [-9.878, 2.677, -8.163], [-13.968, 2.804, -8.105], [-2.053, 2.762, -8.083], [-0.06, 4.267, -8.084], [-18.109, 2.792, -8.087], [-8.02, 4.304, -8.068], [-3.949, 4.321, -8.018], [-11.901, 4.226, -8.04], [-16.057, 4.189, -8.032], [-5.936, 3.022, -7.838], [-14.047, 1.419, -6.02], [-10.033, 1.419, -6.02], [-6.02, 1.419, -6.02], [-2.007, 1.419, -6.02], [-18.06, 1.419, -6.02], [-12.04, 0.0, -6.02], [-8.027, 0.0, -6.02], [-4.013, 0.0, -6.02], [0.0, 0.0, -6.02], [-16.053, 0.0, -6.02], [-12.04, 4.257, -4.013], [-8.027, 4.257, -4.013], [-4.013, 4.257, -4.013], [0.0, 4.257, -4.013], [-16.053, 4.257, -4.013], [-10.033, 2.838, -4.013], [-6.02, 2.838, -4.013], [-2.007, 2.838, -4.013], [-18.06, 2.838, -4.013], [-14.047, 2.838, -4.013], [-10.033, 1.419, -2.007], [-6.02, 1.419, -2.007], [-2.007, 1.419, -2.007], [-18.06, 1.419, -2.007], [-14.047, 1.419, -2.007], [-8.027, 0.0, -2.007], [-4.013, 0.0, -2.007], [0.0, 0.0, -2.007], [-16.053, 0.0, -2.007], [-12.04, 0.0, -2.007], [-8.027, 4.257, 0.0], [-4.013, 4.257, 0.0], [0.0, 4.257, 0.0], [-16.053, 4.257, 0.0], [-12.04, 4.257, 0.0], [-6.02, 2.838, 0.0], [-2.007, 2.838, 0.0], [-18.06, 2.838, 0.0], [-14.047, 2.838, 0.0], [-10.033, 2.838, 0.0], [-6.02, 1.419, 2.007], [-2.007, 1.419, 2.007], [-18.06, 1.419, 2.007], [-14.047, 1.419, 2.007], [-10.033, 1.419, 2.007], [-4.013, 0.0, 2.007], [0.0, 0.0, 2.007], [-16.053, 0.0, 2.007], [-12.04, 0.0, 2.007], [-8.027, 0.0, 2.007], [-4.013, 4.257, 4.013], [0.0, 4.257, 4.013], [-16.053, 4.257, 4.013], [-12.04, 4.257, 4.013], [-8.027, 4.257, 4.013], [-2.007, 2.838, 4.013], [-18.06, 2.838, 4.013], [-14.047, 2.838, 4.013], [-10.033, 2.838, 4.013], [-6.02, 2.838, 4.013], [-2.007, 1.419, 6.02], [-18.06, 1.419, 6.02], [-14.047, 1.419, 6.02], [-10.033, 1.419, 6.02], [-6.02, 1.419, 6.02], [0.0, 0.0, 6.02], [-16.053, 0.0, 6.02], [-12.04, 0.0, 6.02], [-8.027, 0.0, 6.02], [-4.013, 0.0, 6.02], [-3.922, 4.226, 7.936], [-12.117, 4.22, 7.966], [-8.031, 4.177, 7.984], [-14.098, 2.771, 8.022], [-16.012, 4.265, 8.055], [-5.97, 2.798, 8.03], [-10.086, 2.787, 8.039], [-1.913, 2.836, 8.033], [-18.06, 2.85, 8.156], [-20.042, 4.349, 8.214], [-3.8, 5.721, 9.868], [-8.042, 5.662, 9.918], [-12.268, 5.672, 9.943], [-5.947, 1.167, 9.91], [-10.132, 1.176, 9.938], [-0.262, 5.016, 9.905], [-14.015, 1.694, 10.262], [-2.262, 1.895, 10.285], [-15.721, 5.363, 10.332], [-17.428, 0.234, 10.331], [-0.274, 0.706, 11.123], [-18.191, 1.833, 10.505], [-12.648, 3.714, 11.389], [-3.511, 3.814, 11.316], [-10.299, 2.925, 11.542], [-5.791, 2.916, 11.506], [-8.036, 3.937, 11.559], [-16.668, 3.435, 11.746], [-0.407, 5.648, 12.87], [-17.871, 4.1, 13.056], [-3.042, 4.099, 13.079], [-12.939, 4.102, 13.195], [-15.569, 2.758, 13.134], [-17.955, 1.332, 13.123], [-0.428, 2.7, 13.058], [-12.962, 1.294, 13.269], [-3.01, 1.301, 13.162], [-15.48, 5.564, 13.237], [-10.431, 2.674, 13.354], [-10.474, 5.529, 13.358], [-5.534, 5.527, 13.3], [-5.545, 2.665, 13.306], [-7.994, 4.157, 13.374], [-8.003, 1.294, 13.384], [-1.266, 4.118, 13.981], [-18.815, 5.594, 14.001], [-1.297, 1.318, 14.012], [-13.845, 5.576, 14.171], [-18.846, 2.712, 14.038], [-13.812, 2.695, 14.185], [-16.356, 1.304, 14.127], [-3.824, 5.562, 14.126], [-11.352, 1.252, 14.258], [-3.793, 2.678, 14.16], [-11.31, 4.138, 14.285], [-8.855, 5.572, 14.314], [-6.347, 1.246, 14.273], [-6.302, 4.144, 14.3], [-8.802, 2.68, 14.351], [-16.316, 4.18, 14.218], [-19.703, 4.165, 14.918], [-19.682, 1.295, 14.946], [-2.099, 5.544, 14.959], [-2.091, 2.732, 14.98], [-14.683, 1.303, 15.096], [-12.19, 5.533, 15.167], [-17.217, 5.585, 15.055], [-12.213, 2.699, 15.172], [-14.673, 4.14, 15.123], [-17.208, 2.733, 15.07], [-4.6, 1.275, 15.118], [-4.616, 4.122, 15.122], [-9.676, 1.288, 15.245], [-9.689, 4.127, 15.25], [-7.145, 5.536, 15.229], [-7.148, 2.698, 15.24], [-17.185, 2.717, 17.055], [-17.189, 5.566, 17.054], [-14.666, 1.291, 17.106], [-12.189, 2.7, 17.171], [-14.669, 4.134, 17.116], [-12.167, 5.54, 17.172], [-9.662, 1.284, 17.228], [-7.16, 2.7, 17.21], [-9.681, 4.125, 17.228], [-7.148, 5.54, 17.206], [-4.617, 1.281, 17.106], [-2.108, 2.722, 16.997], [-4.637, 4.125, 17.107], [-2.112, 5.549, 16.979], [-19.674, 1.295, 16.97], [-19.694, 4.145, 16.956], [-17.157, 2.712, 19.05], [-17.156, 5.55, 19.047], [-14.656, 1.288, 19.109], [-12.153, 2.704, 19.169], [-14.656, 4.127, 19.114], [-12.153, 5.543, 19.169], [-9.658, 1.285, 19.214], [-7.166, 2.706, 19.19], [-9.659, 4.123, 19.214], [-7.165, 5.544, 19.188], [-4.657, 1.29, 19.092], [-2.132, 2.713, 18.996], [-4.657, 4.129, 19.093], [-2.132, 5.551, 18.992], [-19.672, 1.296, 18.978], [-19.672, 4.133, 18.973], [-18.021, 4.131, 19.964], [-18.02, 1.293, 19.966], [-15.517, 2.708, 20.034], [-13.012, 4.124, 20.093], [-15.517, 5.547, 20.035], [-13.012, 1.286, 20.093], [-10.506, 2.705, 20.142], [-7.994, 4.125, 20.137], [-10.506, 5.542, 20.142], [-7.993, 1.287, 20.138], [-5.476, 2.709, 20.06], [-2.963, 4.132, 19.964], [-5.477, 5.547, 20.061], [-2.963, 1.293, 19.964], [-0.457, 2.715, 19.923], [-0.458, 5.552, 19.922], [-18.876, 5.552, 20.886], [-18.876, 2.715, 20.885], [-16.379, 4.129, 20.957], [-13.872, 5.544, 21.019], [-16.378, 1.291, 20.957], [-13.871, 2.706, 21.014], [-11.361, 4.124, 21.069], [-8.835, 5.544, 21.087], [-11.362, 1.286, 21.073], [-8.834, 2.708, 21.086], [-6.3, 4.13, 21.025], [-3.781, 5.552, 20.931], [-6.299, 1.292, 21.025], [-3.78, 2.714, 20.927], [-1.289, 4.135, 20.872], [-1.289, 1.297, 20.868], [-16.372, 1.284, 22.961], [-16.372, 4.118, 22.954], [-13.868, 5.529, 23.017], [-11.338, 1.27, 23.067], [-13.853, 2.69, 23.008], [-11.346, 4.117, 23.067], [-8.837, 5.542, 23.08], [-6.307, 1.292, 23.011], [-8.821, 2.698, 23.08], [-6.322, 4.137, 23.011], [-3.786, 5.556, 22.917], [-1.291, 1.303, 22.864], [-3.793, 2.722, 22.913], [-1.3, 4.145, 22.871], [-18.87, 5.557, 22.879], [-18.865, 2.728, 22.877]]}, "structure_relaxed_in_r2scan": {"lattice_angstrom": [[0.0, 5.676, 0.0], [-20.067, 0.0, 0.0], [-4.8, -1.58, 40.471]], "species": ["O", "O", "O", "O", "O", "O", "O", "O", "O", "O", "O", "O", "O", "O", "O", "O", "Co", "Co", "Co", "Co", "Co", "Co", "Co", "Co", "Co", "Co", "Co", "Co", "Co", "Co", "Co", "Co", "O", "O", "O", "O", "O", "O", "O", "O", "O", "O", "O", "O", "O", "O", "O", "O", "Ge", "Ge", "Ge", "Ge", "Ge", "Ge", "Ge", "Ge", "O", "O", "Ge", "Ge", "Ge", "Ge", "Ge", "Ge", "Ge", "Ge", "Ge", "Ge", "Ge", "Ge", "Ge", "Ge", "Ge", "Ge", "Ge", "Ge", "Ge", "Ge", "Ge", "Ge", "Ge", "Ge", "Ge", "Ge", "Ge", "Ge", "Ge", "Ge", "Ge", "Ge", "Ge", "Ge", "Ge", "Ge", "Ge", "Ge", "Ge", "Ge", "Ge", "Ge", "Ge", "Ge", "Ge", "Ge", "Ge", "Ge", "Ge", "Ge", "Ge", "Ge", "Ge", "Ge", "Ge", "Ge", "Ge", "Ge", "Ge", "Ge", "Ge", "Ge", "Ge", "Ge", "Ge", "Ge", "Ge", "Ge", "Ge", "Ge", "Ge", "Ge", "Ge", "Ge", "Ge", "Ge", "Ge", "Ge", "Ge", "Ge", "Ge", "Ge", "Ge", "Ge", "Ge", "Ge", "Ge", "Ge", "Ge", "Ge", "Ge", "Ge", "Ge", "Ge", "Ge", "Ge", "Ge", "Ge", "Ge", "Ge", "Ge", "Ge", "Ge", "Ge", "Ge", "O", "Ge", "Ge", "Ge", "O", "Ge", "Ge", "Ge", "Ge", "Ge", "Ge", "Ge", "Ge", "O", "O", "O", "O", "O", "O", "O", "O", "O", "O", "O", "O", "O", "O", "O", "O", "Co", "Co", "Co", "Co", "Co", "Co", "Co", "Co", "Co", "Co", "Co", "Co", "Co", "Co", "Co", "Co", "O", "O", "O", "O", "O", "O", "O", "O", "O", "O", "O", "O", "O", "O", "O", "O", "Pd", "Pd", "Pd", "Pd", "Pd", "Pd", "Pd", "Pd", "Pd", "Pd", "Pd", "Pd", "Pd", "Pd", "Pd", "Pd", "O", "O", "O", "O", "O", "O", "O", "O", "O", "O", "O", "O", "O", "O", "O", "O", "Co", "Co", "Co", "Co", "Co", "Co", "Co", "Co", "Co", "Co", "Co", "Co", "Co", "Co", "Co", "Co", "O", "O", "O", "O", "O", "O", "O", "O", "O", "O", "O", "O", "O", "O", "O", "O", "Pd", "Pd", "Pd", "Pd", "Pd", "Pd", "Pd", "Pd", "Pd", "Pd", "Pd", "Pd", "Pd", "Pd", "Pd", "Pd"], "cartesian_positions_angstrom": [[-19.079, 4.309, -15.555], [-16.57, 2.887, -15.583], [-19.057, 1.47, -15.549], [-14.064, 1.478, -15.57], [-14.08, 4.322, -15.575], [-9.059, 4.257, -15.464], [-16.57, 0.07, -15.574], [-1.525, 2.883, -15.455], [-1.535, 0.05, -15.462], [-6.537, 0.008, -15.403], [-9.062, 1.414, -15.45], [-11.59, 2.86, -15.493], [-11.58, 0.007, -15.503], [-4.019, 4.266, -15.382], [-6.52, 2.838, -15.401], [-4.027, 1.453, -15.385], [-14.922, 2.904, -14.69], [-17.433, 4.343, -14.661], [-19.924, 2.863, -14.605], [-7.417, 4.239, -14.517], [-19.884, 0.081, -14.586], [-17.414, 1.445, -14.625], [-2.366, 4.328, -14.502], [-9.939, 0.023, -14.544], [-14.874, 0.077, -14.622], [-9.904, 2.811, -14.54], [-12.459, 4.301, -14.572], [-12.403, 1.419, -14.563], [-4.851, 0.046, -14.458], [-7.361, 1.446, -14.464], [-2.324, 1.438, -14.475], [-4.878, 2.825, -14.43], [-18.222, 0.051, -13.673], [-0.632, 1.472, -13.607], [-18.242, 2.853, -13.662], [-8.267, 2.868, -13.556], [-5.716, 1.409, -13.532], [-0.616, 4.345, -13.595], [-10.774, 1.413, -13.591], [-3.172, 0.036, -13.524], [-15.791, 4.363, -13.665], [-13.286, 0.042, -13.633], [-8.308, -0.024, -13.515], [-10.827, 4.233, -13.56], [-15.599, 1.493, -13.54], [-5.737, 4.268, -13.45], [-3.14, 2.894, -13.426], [-13.335, 2.809, -13.53], [-14.478, 2.232, -12.181], [-18.276, 3.047, -11.82], [-8.43, 5.04, -11.787], [-0.446, 4.063, -11.767], [-16.052, 4.069, -11.833], [-10.701, 3.958, -11.738], [-5.984, 4.358, -11.623], [-2.787, 3.279, -11.613], [-6.029, 2.66, -11.176], [-8.831, 0.978, -10.886], [-10.514, 1.77, -10.474], [-4.103, 5.41, -10.245], [-2.217, 1.378, -10.168], [-11.975, 5.455, -10.198], [-0.127, 0.08, -10.065], [-18.117, 1.348, -10.079], [-13.961, 1.182, -10.04], [-16.075, 5.662, -9.999], [-5.769, 1.603, -9.752], [-8.022, 0.864, -9.133], [-9.856, 2.654, -8.166], [-13.945, 2.827, -8.097], [-2.06, 2.765, -8.07], [-0.059, 4.249, -8.078], [-18.093, 2.812, -8.072], [-8.019, 4.306, -8.077], [-3.951, 4.326, -8.023], [-11.873, 4.224, -8.031], [-16.04, 4.188, -8.033], [-5.925, 3.022, -7.832], [-14.047, 1.419, -6.02], [-10.033, 1.419, -6.02], [-6.02, 1.419, -6.02], [-2.007, 1.419, -6.02], [-18.06, 1.419, -6.02], [-12.04, 0.0, -6.02], [-8.027, 0.0, -6.02], [-4.013, 0.0, -6.02], [0.0, 0.0, -6.02], [-16.053, 0.0, -6.02], [-12.04, 4.257, -4.013], [-8.027, 4.257, -4.013], [-4.013, 4.257, -4.013], [0.0, 4.257, -4.013], [-16.053, 4.257, -4.013], [-10.033, 2.838, -4.013], [-6.02, 2.838, -4.013], [-2.007, 2.838, -4.013], [-18.06, 2.838, -4.013], [-14.047, 2.838, -4.013], [-10.033, 1.419, -2.007], [-6.02, 1.419, -2.007], [-2.007, 1.419, -2.007], [-18.06, 1.419, -2.007], [-14.047, 1.419, -2.007], [-8.027, 0.0, -2.007], [-4.013, 0.0, -2.007], [0.0, 0.0, -2.007], [-16.053, 0.0, -2.007], [-12.04, 0.0, -2.007], [-8.027, 4.257, 0.0], [-4.013, 4.257, 0.0], [0.0, 4.257, 0.0], [-16.053, 4.257, 0.0], [-12.04, 4.257, 0.0], [-6.02, 2.838, 0.0], [-2.007, 2.838, 0.0], [-18.06, 2.838, 0.0], [-14.047, 2.838, 0.0], [-10.033, 2.838, 0.0], [-6.02, 1.419, 2.007], [-2.007, 1.419, 2.007], [-18.06, 1.419, 2.007], [-14.047, 1.419, 2.007], [-10.033, 1.419, 2.007], [-4.013, 0.0, 2.007], [0.0, 0.0, 2.007], [-16.053, 0.0, 2.007], [-12.04, 0.0, 2.007], [-8.027, 0.0, 2.007], [-4.013, 4.257, 4.013], [0.0, 4.257, 4.013], [-16.053, 4.257, 4.013], [-12.04, 4.257, 4.013], [-8.027, 4.257, 4.013], [-2.007, 2.838, 4.013], [-18.06, 2.838, 4.013], [-14.047, 2.838, 4.013], [-10.033, 2.838, 4.013], [-6.02, 2.838, 4.013], [-2.007, 1.419, 6.02], [-18.06, 1.419, 6.02], [-14.047, 1.419, 6.02], [-10.033, 1.419, 6.02], [-6.02, 1.419, 6.02], [0.0, 0.0, 6.02], [-16.053, 0.0, 6.02], [-12.04, 0.0, 6.02], [-8.027, 0.0, 6.02], [-4.013, 0.0, 6.02], [-3.936, 4.227, 7.937], [-12.102, 4.202, 7.942], [-8.03, 4.165, 7.976], [-14.092, 2.788, 7.998], [-15.992, 4.274, 8.036], [-5.969, 2.8, 8.024], [-10.084, 2.78, 8.033], [-1.927, 2.843, 8.025], [-18.065, 2.872, 8.154], [-20.057, 4.346, 8.198], [-3.815, 5.72, 9.872], [-8.035, 5.656, 9.894], [-12.242, 5.635, 9.918], [-5.956, 1.168, 9.904], [-10.12, 1.151, 9.929], [-0.258, 5.029, 9.878], [-13.941, 1.682, 10.22], [-2.29, 1.904, 10.278], [-15.718, 5.389, 10.315], [-17.394, 0.284, 10.363], [-0.29, 0.721, 11.098], [-18.196, 1.851, 10.506], [-12.613, 3.7, 11.387], [-3.53, 3.807, 11.317], [-10.276, 2.889, 11.535], [-5.81, 2.907, 11.506], [-8.035, 3.964, 11.554], [-16.666, 3.476, 11.739], [-0.401, 5.652, 12.833], [-17.869, 4.105, 13.039], [-3.038, 4.091, 13.067], [-12.944, 4.088, 13.169], [-15.58, 2.759, 13.1], [-17.96, 1.322, 13.123], [-0.428, 2.695, 13.044], [-12.963, 1.288, 13.244], [-3.008, 1.298, 13.143], [-15.487, 5.568, 13.212], [-10.433, 2.664, 13.35], [-10.471, 5.528, 13.339], [-5.532, 5.529, 13.286], [-5.54, 2.657, 13.307], [-7.995, 4.153, 13.374], [-8.001, 1.288, 13.369], [-1.265, 4.108, 13.968], [-18.814, 5.594, 13.997], [-1.298, 1.315, 14.005], [-13.849, 5.575, 14.159], [-18.85, 2.704, 14.037], [-13.811, 2.685, 14.171], [-16.36, 1.302, 14.125], [-3.822, 5.561, 14.121], [-11.353, 1.242, 14.255], [-3.789, 2.67, 14.16], [-11.309, 4.134, 14.273], [-8.854, 5.57, 14.314], [-6.344, 1.242, 14.278], [-6.299, 4.143, 14.297], [-8.803, 2.671, 14.348], [-16.316, 4.18, 14.204], [-19.705, 4.164, 14.915], [-19.684, 1.286, 14.948], [-2.092, 5.532, 14.951], [-2.083, 2.726, 14.986], [-14.681, 1.302, 15.093], [-12.197, 5.524, 15.163], [-17.217, 5.582, 15.056], [-12.214, 2.692, 15.162], [-14.67, 4.134, 15.108], [-17.208, 2.732, 15.06], [-4.594, 1.268, 15.125], [-4.61, 4.12, 15.12], [-9.68, 1.281, 15.248], [-9.692, 4.123, 15.244], [-7.145, 5.532, 15.233], [-7.146, 2.696, 15.238], [-17.19, 2.718, 17.049], [-17.196, 5.564, 17.054], [-14.666, 1.291, 17.101], [-12.2, 2.697, 17.163], [-14.672, 4.133, 17.108], [-12.171, 5.536, 17.166], [-9.662, 1.283, 17.226], [-7.163, 2.7, 17.208], [-9.689, 4.124, 17.222], [-7.144, 5.539, 17.207], [-4.61, 1.28, 17.109], [-2.104, 2.721, 17.002], [-4.637, 4.124, 17.107], [-2.108, 5.544, 16.978], [-19.674, 1.291, 16.975], [-19.701, 4.143, 16.958], [-17.164, 2.711, 19.049], [-17.164, 5.549, 19.049], [-14.661, 1.288, 19.106], [-12.159, 2.704, 19.166], [-14.662, 4.127, 19.11], [-12.157, 5.542, 19.167], [-9.659, 1.286, 19.215], [-7.165, 2.706, 19.192], [-9.662, 4.123, 19.213], [-7.164, 5.545, 19.191], [-4.654, 1.29, 19.099], [-2.132, 2.712, 19.004], [-4.656, 4.128, 19.098], [-2.132, 5.55, 18.996], [-19.677, 1.295, 18.985], [-19.678, 4.132, 18.979], [-18.024, 4.13, 19.968], [-18.022, 1.292, 19.971], [-15.52, 2.707, 20.033], [-13.015, 4.124, 20.092], [-15.519, 5.546, 20.034], [-13.015, 1.286, 20.091], [-10.507, 2.705, 20.14], [-7.994, 4.125, 20.138], [-10.507, 5.541, 20.14], [-7.993, 1.288, 20.14], [-5.475, 2.709, 20.066], [-2.962, 4.131, 19.971], [-5.476, 5.547, 20.066], [-2.961, 1.293, 19.972], [-0.457, 2.713, 19.933], [-0.458, 5.55, 19.931], [-18.877, 5.549, 20.896], [-18.876, 2.713, 20.894], [-16.381, 4.127, 20.958], [-13.876, 5.543, 21.017], [-16.38, 1.289, 20.961], [-13.875, 2.704, 21.014], [-11.365, 4.122, 21.069], [-8.838, 5.543, 21.086], [-11.365, 1.285, 21.069], [-8.837, 2.706, 21.087], [-6.3, 4.128, 21.03], [-3.779, 5.55, 20.938], [-6.298, 1.29, 21.031], [-3.779, 2.712, 20.937], [-1.289, 4.133, 20.885], [-1.288, 1.295, 20.884], [-16.384, 1.283, 22.968], [-16.382, 4.115, 22.956], [-13.879, 5.527, 23.017], [-11.342, 1.27, 23.064], [-13.859, 2.689, 23.011], [-11.352, 4.117, 23.07], [-8.841, 5.545, 23.081], [-6.304, 1.294, 23.022], [-8.822, 2.699, 23.085], [-6.325, 4.138, 23.018], [-3.78, 5.558, 22.928], [-1.288, 1.302, 22.884], [-3.788, 2.723, 22.928], [-1.302, 4.146, 22.888], [-18.877, 5.559, 22.895], [-18.872, 2.727, 22.891]]}}, {"contact_face": "(0001)", "contact_strains_percent": [5.5, -6.3], "area_angstrom2": 68.3, "formula": "Co30Ge77O64Pd20", "electron_barrier_eV": -0.04, "hole_barrier_eV": 0.69, "interface_energy_J_per_m2": -1.74, "rough_electron_barriers_at_the_semiconductors_upper_and_lower_faces_from_the_field_in_its_middle_eV": [0.02, -0.1], "k_mesh": [6, 2, 1], "largest_force_eV_per_angstrom": 0.103, "relaxation_settled": true, "thickest_mixed_layer_angstrom": 1.0, "contact_atoms": 114, "contact_atoms_over_3.6_angstrom_from_the_semiconductors": 69, "structure_from_the_learned_potential": {"lattice_angstrom": [[0.0, 5.676, 0.0], [-12.04, 0.0, 0.0], [-1.808, -1.706, 41.602]], "species": ["O", "O", "O", "O", "O", "O", "O", "O", "O", "O", "Co", "Co", "Co", "Co", "Co", "Co", "Co", "Co", "Co", "Co", "O", "O", "O", "O", "O", "O", "O", "O", "O", "O", "Ge", "Ge", "Ge", "Ge", "Ge", "O", "O", "Ge", "Ge", "Ge", "Ge", "Ge", "Ge", "Ge", "Ge", "Ge", "Ge", "Ge", "Ge", "Ge", "Ge", "Ge", "Ge", "Ge", "Ge", "Ge", "Ge", "Ge", "Ge", "Ge", "Ge", "Ge", "Ge", "Ge", "Ge", "Ge", "Ge", "Ge", "Ge", "Ge", "Ge", "Ge", "Ge", "Ge", "Ge", "Ge", "Ge", "Ge", "Ge", "Ge", "Ge", "Ge", "Ge", "Ge", "Ge", "Ge", "Ge", "Ge", "Ge", "Ge", "Ge", "Ge", "Ge", "Ge", "Ge", "Ge", "Ge", "Ge", "Ge", "Ge", "Ge", "Ge", "Ge", "O", "O", "Ge", "Ge", "Ge", "Ge", "Ge", "Ge", "O", "O", "O", "O", "O", "O", "O", "O", "O", "O", "Co", "Co", "Co", "Co", "Co", "Co", "Co", "Co", "Co", "Co", "O", "O", "O", "O", "O", "O", "O", "O", "O", "O", "Pd", "Pd", "Pd", "Pd", "Pd", "Pd", "Pd", "Pd", "Pd", "Pd", "O", "O", "O", "O", "O", "O", "O", "O", "O", "O", "Co", "Co", "Co", "Co", "Co", "Co", "Co", "Co", "Co", "Co", "O", "O", "O", "O", "O", "O", "O", "O", "O", "O", "Pd", "Pd", "Pd", "Pd", "Pd", "Pd", "Pd", "Pd", "Pd", "Pd"], "cartesian_positions_angstrom": [[-9.238, 4.805, -15.792], [-6.839, 3.653, -15.796], [-11.651, 3.116, -15.78], [-9.265, 1.951, -15.783], [-2.01, 1.43, -15.785], [-6.83, 0.816, -15.787], [-2.007, 4.264, -15.779], [-4.415, 2.543, -15.772], [-4.412, 5.357, -15.773], [-11.65, 0.292, -15.755], [-1.204, 2.886, -14.872], [-8.428, 3.396, -14.856], [-10.812, 4.612, -14.831], [-6.008, 5.142, -14.836], [-6.046, 2.244, -14.825], [-8.456, 0.605, -14.812], [-10.855, 1.718, -14.807], [-1.248, 0.052, -14.803], [-3.647, 1.131, -14.803], [-3.584, 4.031, -14.796], [-5.237, 0.889, -13.894], [-7.642, 2.056, -13.864], [-10.043, 0.362, -13.843], [-10.023, 3.141, -13.839], [-2.806, 5.486, -13.838], [-0.37, 4.385, -13.809], [-7.663, 4.887, -13.813], [-5.222, 3.719, -13.8], [-2.796, 2.603, -13.757], [-0.524, 1.501, -13.71], [-1.708, 2.177, -12.338], [-5.547, 3.7, -12.017], [-7.846, 4.491, -12.001], [-9.96, 3.2, -11.993], [-0.206, 4.123, -11.962], [-5.376, 2.062, -11.423], [-4.127, 4.503, -11.331], [-10.054, 1.488, -10.191], [-0.032, 5.709, -10.095], [-2.098, 1.278, -10.068], [-8.022, 0.199, -10.045], [-5.918, 1.38, -9.862], [-4.037, 5.523, -9.862], [-10.035, 2.826, -8.089], [-1.972, 2.781, -8.085], [-8.05, 4.32, -8.09], [-12.027, 4.272, -8.068], [-6.037, 2.891, -7.969], [-3.971, 4.153, -7.903], [-2.007, 1.419, -6.02], [-10.033, 1.419, -6.02], [-6.02, 1.419, -6.02], [0.0, 0.0, -6.02], [-8.027, 0.0, -6.02], [-4.013, 0.0, -6.02], [0.0, 4.257, -4.013], [-8.027, 4.257, -4.013], [-4.013, 4.257, -4.013], [-10.033, 2.838, -4.013], [-6.02, 2.838, -4.013], [-2.007, 2.838, -4.013], [-10.033, 1.419, -2.007], [-6.02, 1.419, -2.007], [-2.007, 1.419, -2.007], [-8.027, 0.0, -2.007], [-4.013, 0.0, -2.007], [0.0, 0.0, -2.007], [-8.027, 4.257, 0.0], [-4.013, 4.257, 0.0], [0.0, 4.257, 0.0], [-6.02, 2.838, 0.0], [-2.007, 2.838, 0.0], [-10.033, 2.838, 0.0], [-6.02, 1.419, 2.007], [-2.007, 1.419, 2.007], [-10.033, 1.419, 2.007], [-4.013, 0.0, 2.007], [0.0, 0.0, 2.007], [-8.027, 0.0, 2.007], [-4.013, 4.257, 4.013], [0.0, 4.257, 4.013], [-8.027, 4.257, 4.013], [-2.007, 2.838, 4.013], [-10.033, 2.838, 4.013], [-6.02, 2.838, 4.013], [-2.007, 1.419, 6.02], [-10.033, 1.419, 6.02], [-6.02, 1.419, 6.02], [0.0, 0.0, 6.02], [-8.027, 0.0, 6.02], [-4.013, 0.0, 6.02], [-8.02, 4.184, 7.94], [-5.958, 2.93, 7.931], [-10.058, 2.831, 8.015], [-0.03, 4.23, 8.065], [-3.975, 4.346, 8.112], [-2.038, 2.788, 8.126], [-7.925, 5.686, 9.809], [-6.08, 1.511, 9.87], [-9.979, 1.274, 9.915], [-12.05, 5.641, 10.081], [-2.012, 1.278, 10.145], [-4.162, 0.091, 10.171], [-9.509, 1.966, 11.499], [-2.939, 3.667, 11.498], [-6.415, 2.635, 12.003], [-7.649, 4.698, 12.007], [-4.532, 4.164, 12.057], [-11.974, 4.314, 12.126], [-1.667, 2.619, 12.197], [-9.731, 3.573, 12.199], [-6.956, 2.31, 13.81], [-7.102, 5.138, 13.814], [-4.551, 4.116, 13.903], [-4.598, 1.184, 13.931], [-2.182, 2.824, 13.958], [-11.875, 4.606, 13.975], [-9.472, 0.54, 13.99], [-9.51, 3.383, 13.996], [-11.873, 1.729, 14.012], [-2.194, 0.043, 14.004], [-6.196, 0.944, 14.869], [-6.228, 3.78, 14.891], [-8.652, 1.984, 14.912], [-3.833, 2.621, 14.924], [-3.793, 5.524, 14.935], [-11.036, 0.372, 14.957], [-8.659, 4.882, 14.946], [-1.428, 4.353, 14.982], [-1.407, 1.468, 15.0], [-11.091, 3.162, 15.004], [-5.432, 2.413, 15.851], [-7.801, 3.486, 15.854], [-7.821, 0.651, 15.857], [-5.452, 5.234, 15.863], [-10.228, 1.806, 15.909], [-3.027, 4.104, 15.909], [-3.049, 1.277, 15.92], [-10.238, 4.648, 15.933], [-0.621, 0.096, 15.95], [-0.628, 2.955, 15.957], [-10.235, 1.83, 17.912], [-10.235, 4.672, 17.918], [-0.609, 2.97, 17.938], [-0.62, 0.122, 17.935], [-3.018, 4.114, 17.906], [-5.426, 2.41, 17.875], [-3.031, 1.279, 17.916], [-5.437, 5.244, 17.875], [-7.821, 3.525, 17.87], [-7.837, 0.688, 17.874], [-10.246, 1.85, 19.9], [-10.247, 4.688, 19.906], [-0.612, 2.989, 19.923], [-0.612, 0.15, 19.921], [-3.016, 4.126, 19.903], [-5.425, 2.42, 19.877], [-3.016, 1.287, 19.907], [-5.426, 5.259, 19.879], [-7.837, 3.553, 19.874], [-7.837, 0.714, 19.875], [-9.437, 0.469, 20.858], [-9.437, 3.307, 20.857], [-11.847, 1.607, 20.876], [-11.848, 4.444, 20.878], [-2.22, 2.745, 20.874], [-4.63, 1.04, 20.855], [-2.219, 5.582, 20.875], [-4.629, 3.878, 20.853], [-7.034, 2.172, 20.844], [-7.033, 5.01, 20.845], [-8.633, 4.764, 21.818], [-8.632, 1.926, 21.816], [-11.038, 0.227, 21.834], [-11.038, 3.063, 21.83], [-1.416, 1.366, 21.838], [-3.832, 5.336, 21.826], [-1.417, 4.203, 21.844], [-3.832, 2.499, 21.825], [-6.236, 0.792, 21.818], [-6.236, 3.63, 21.815], [-11.048, 3.077, 23.819], [-11.053, 0.233, 23.82], [-1.41, 4.228, 23.837], [-1.418, 1.385, 23.825], [-3.82, 5.362, 23.818], [-6.23, 3.641, 23.814], [-3.825, 2.526, 23.815], [-6.23, 0.81, 23.828], [-8.632, 4.776, 23.813], [-8.643, 1.934, 23.814]]}, "structure_relaxed_in_r2scan": {"lattice_angstrom": [[0.0, 5.676, 0.0], [-12.04, 0.0, 0.0], [-1.809, -1.69, 41.614]], "species": ["O", "O", "O", "O", "O", "O", "O", "O", "O", "O", "Co", "Co", "Co", "Co", "Co", "Co", "Co", "Co", "Co", "Co", "O", "O", "O", "O", "O", "O", "O", "O", "O", "O", "Ge", "Ge", "Ge", "Ge", "Ge", "O", "O", "Ge", "Ge", "Ge", "Ge", "Ge", "Ge", "Ge", "Ge", "Ge", "Ge", "Ge", "Ge", "Ge", "Ge", "Ge", "Ge", "Ge", "Ge", "Ge", "Ge", "Ge", "Ge", "Ge", "Ge", "Ge", "Ge", "Ge", "Ge", "Ge", "Ge", "Ge", "Ge", "Ge", "Ge", "Ge", "Ge", "Ge", "Ge", "Ge", "Ge", "Ge", "Ge", "Ge", "Ge", "Ge", "Ge", "Ge", "Ge", "Ge", "Ge", "Ge", "Ge", "Ge", "Ge", "Ge", "Ge", "Ge", "Ge", "Ge", "Ge", "Ge", "Ge", "Ge", "Ge", "Ge", "Ge", "O", "O", "Ge", "Ge", "Ge", "Ge", "Ge", "Ge", "O", "O", "O", "O", "O", "O", "O", "O", "O", "O", "Co", "Co", "Co", "Co", "Co", "Co", "Co", "Co", "Co", "Co", "O", "O", "O", "O", "O", "O", "O", "O", "O", "O", "Pd", "Pd", "Pd", "Pd", "Pd", "Pd", "Pd", "Pd", "Pd", "Pd", "O", "O", "O", "O", "O", "O", "O", "O", "O", "O", "Co", "Co", "Co", "Co", "Co", "Co", "Co", "Co", "Co", "Co", "O", "O", "O", "O", "O", "O", "O", "O", "O", "O", "Pd", "Pd", "Pd", "Pd", "Pd", "Pd", "Pd", "Pd", "Pd", "Pd"], "cartesian_positions_angstrom": [[-9.237, 4.8, -15.783], [-6.837, 3.65, -15.782], [-11.646, 3.11, -15.766], [-9.259, 1.942, -15.783], [-2.006, 1.423, -15.77], [-6.826, 0.812, -15.788], [-1.996, 4.253, -15.776], [-4.408, 2.539, -15.762], [-4.408, 5.347, -15.777], [-11.644, 0.294, -15.748], [-1.204, 2.881, -14.851], [-8.429, 3.393, -14.846], [-10.81, 4.619, -14.818], [-6.005, 5.146, -14.832], [-6.045, 2.239, -14.816], [-8.449, 0.604, -14.806], [-10.846, 1.719, -14.798], [-1.244, 0.05, -14.789], [-3.649, 1.124, -14.793], [-3.576, 4.03, -14.787], [-5.239, 0.881, -13.87], [-7.647, 2.052, -13.844], [-10.039, 0.364, -13.82], [-10.022, 3.136, -13.818], [-2.801, 5.481, -13.826], [-0.365, 4.389, -13.782], [-7.665, 4.889, -13.787], [-5.219, 3.714, -13.777], [-2.797, 2.597, -13.705], [-0.536, 1.479, -13.658], [-1.68, 2.204, -12.319], [-5.544, 3.683, -12.014], [-7.833, 4.507, -11.992], [-9.919, 3.196, -11.981], [-0.159, 4.111, -11.956], [-5.377, 2.049, -11.409], [-4.141, 4.498, -11.306], [-10.083, 1.49, -10.167], [-0.046, 5.703, -10.085], [-2.121, 1.278, -10.069], [-8.038, 0.217, -10.028], [-5.924, 1.383, -9.849], [-4.063, 5.525, -9.851], [-10.045, 2.836, -8.083], [-1.973, 2.785, -8.082], [-8.057, 4.315, -8.086], [-12.035, 4.27, -8.064], [-6.037, 2.899, -7.962], [-3.969, 4.156, -7.897], [-2.007, 1.419, -6.02], [-10.033, 1.419, -6.02], [-6.02, 1.419, -6.02], [0.0, 0.0, -6.02], [-8.027, 0.0, -6.02], [-4.013, 0.0, -6.02], [0.0, 4.257, -4.013], [-8.027, 4.257, -4.013], [-4.013, 4.257, -4.013], [-10.033, 2.838, -4.013], [-6.02, 2.838, -4.013], [-2.007, 2.838, -4.013], [-10.033, 1.419, -2.007], [-6.02, 1.419, -2.007], [-2.007, 1.419, -2.007], [-8.027, 0.0, -2.007], [-4.013, 0.0, -2.007], [0.0, 0.0, -2.007], [-8.027, 4.257, 0.0], [-4.013, 4.257, 0.0], [0.0, 4.257, 0.0], [-6.02, 2.838, 0.0], [-2.007, 2.838, 0.0], [-10.033, 2.838, 0.0], [-6.02, 1.419, 2.007], [-2.007, 1.419, 2.007], [-10.033, 1.419, 2.007], [-4.013, 0.0, 2.007], [0.0, 0.0, 2.007], [-8.027, 0.0, 2.007], [-4.013, 4.257, 4.013], [0.0, 4.257, 4.013], [-8.027, 4.257, 4.013], [-2.007, 2.838, 4.013], [-10.033, 2.838, 4.013], [-6.02, 2.838, 4.013], [-2.007, 1.419, 6.02], [-10.033, 1.419, 6.02], [-6.02, 1.419, 6.02], [0.0, 0.0, 6.02], [-8.027, 0.0, 6.02], [-4.013, 0.0, 6.02], [-8.019, 4.178, 7.943], [-5.954, 2.937, 7.928], [-10.063, 2.839, 8.006], [-0.033, 4.231, 8.06], [-3.975, 4.34, 8.1], [-2.038, 2.787, 8.134], [-7.943, 5.716, 9.785], [-6.088, 1.51, 9.846], [-9.996, 1.288, 9.899], [-12.06, 5.652, 10.076], [-2.042, 1.262, 10.145], [-4.192, 0.07, 10.157], [-9.463, 1.985, 11.454], [-2.876, 3.726, 11.474], [-6.412, 2.672, 11.977], [-7.67, 4.709, 11.991], [-4.496, 4.106, 12.024], [-11.954, 4.279, 12.112], [-1.65, 2.626, 12.172], [-9.717, 3.574, 12.186], [-6.957, 2.296, 13.762], [-7.103, 5.138, 13.766], [-4.544, 4.113, 13.862], [-4.602, 1.176, 13.906], [-2.179, 2.808, 13.917], [-11.867, 4.603, 13.944], [-9.472, 0.534, 13.971], [-9.508, 3.365, 13.977], [-11.878, 1.716, 13.99], [-2.189, 0.042, 13.975], [-6.197, 0.941, 14.843], [-6.227, 3.771, 14.86], [-8.658, 1.968, 14.899], [-3.833, 2.607, 14.901], [-3.794, 5.513, 14.915], [-11.042, 0.362, 14.949], [-8.658, 4.875, 14.93], [-1.427, 4.351, 14.962], [-1.413, 1.462, 14.985], [-11.09, 3.147, 14.989], [-5.433, 2.411, 15.833], [-7.802, 3.476, 15.828], [-7.818, 0.644, 15.84], [-5.459, 5.233, 15.837], [-10.234, 1.799, 15.908], [-3.028, 4.094, 15.885], [-3.054, 1.27, 15.905], [-10.237, 4.641, 15.916], [-0.629, 0.095, 15.935], [-0.633, 2.955, 15.936], [-10.238, 1.827, 17.91], [-10.237, 4.667, 17.91], [-0.611, 2.966, 17.927], [-0.627, 0.118, 17.927], [-3.02, 4.109, 17.894], [-5.428, 2.407, 17.865], [-3.037, 1.275, 17.908], [-5.442, 5.239, 17.862], [-7.82, 3.521, 17.859], [-7.84, 0.684, 17.867], [-10.246, 1.848, 19.901], [-10.246, 4.685, 19.902], [-0.612, 2.985, 19.917], [-0.613, 0.146, 19.917], [-3.017, 4.122, 19.897], [-5.426, 2.416, 19.872], [-3.017, 1.282, 19.901], [-5.426, 5.255, 19.871], [-7.838, 3.55, 19.869], [-7.837, 0.712, 19.872], [-9.438, 0.472, 20.859], [-9.438, 3.309, 20.859], [-11.849, 1.609, 20.877], [-11.849, 4.446, 20.878], [-2.221, 2.746, 20.873], [-4.631, 1.04, 20.854], [-2.221, 5.583, 20.875], [-4.629, 3.88, 20.852], [-7.035, 2.173, 20.844], [-7.034, 5.013, 20.844], [-8.633, 4.771, 21.822], [-8.634, 1.932, 21.823], [-11.041, 0.233, 21.837], [-11.041, 3.07, 21.837], [-1.42, 1.372, 21.845], [-3.836, 5.342, 21.832], [-1.42, 4.208, 21.848], [-3.835, 2.505, 21.829], [-6.238, 0.798, 21.823], [-6.237, 3.636, 21.818], [-11.052, 3.09, 23.83], [-11.056, 0.244, 23.827], [-1.41, 4.238, 23.846], [-1.422, 1.394, 23.838], [-3.816, 5.375, 23.832], [-6.229, 3.65, 23.82], [-3.826, 2.534, 23.824], [-6.228, 0.821, 23.837], [-8.631, 4.787, 23.82], [-8.646, 1.944, 23.827]]}}], "notes_on_the_results": {"notes": ["at electron barriers under 0.28 eV the Fermi level is inside r²SCAN's own conduction band, whose electrons may hold the barrier up", "in 1 of its 2 cells the two crystals have mixed, so the interface isn't abrupt: the barrier there is that of the mixed layer found, and not of the contact's own crystal and face, and the interface energy includes the heat of that reaction, as far as this thin cell and short search let it go", "the search could add or remove atoms at the chemical potentials given, as if from a reservoir, and the interface energy includes what that gained; had the two crystals been their only source, with pure elements left over, the same cells would give 0.66 J/m², or less if those elements reacted in turn"]}, "run_times": ["structure search with the learned potential PET-MAD, 3 runs (191 to 318 atoms): 559 to 950 s each on 16 vCPUs (Intel Xeon).", "r²SCAN relaxation in our DFT code (304 atoms): 505 s on 60 vCPUs (AMD EPYC).", "r²SCAN single point in our DFT code (304 atoms): 3,145 s on 60 vCPUs (AMD EPYC).", "r²SCAN relaxation in our DFT code (191 atoms): 310 s on 16 vCPUs (AMD EPYC).", "r²SCAN single point in our DFT code (191 atoms): 360 s on 16 vCPUs (AMD EPYC)."]}